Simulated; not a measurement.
{"material": "Hf0.5Zr0.5O2, as a (111) film at -1% biaxial strain", "wanted": "its permittivity, stiffness and piezoelectric constants", "series": ["Hf0.5Zr0.5O2, in a cell of 32 formula units, as a film at -1% strain: the film's plane changes", "Hf0.5Zr0.5O2, in a cell of 32 formula units, as a (111) film: the strain changes", "Fluorite oxides, in a cell of 32 formula units, as a (111) film at -1% strain: the host changes"], "method": "Plane-wave PAW DFT in our DFT code, at 0 K, in a neutral periodic cell of 32 formula units, Hf16Zr16O64, with a smooth cutoff centred at 570 eV (510 in HSE06). Structures were searched with the learned potential PET-MAD, and relaxed on the forces of r²SCAN+rVV10. The cations are in one fixed quasi-random arrangement. The film is a bulk cell with no surfaces, whose plane is held at this strain from the same composition's stress-free polar phase (positive is tensile). It can stretch and shear out of that plane. The other phases are clamped to that plane, each in the lowest of the orientations that fit it best. One that wasn't found may last in an orientation that fits less well. Values in r²SCAN, PBEsol and LDA are each relaxed again in that functional, on its own lattice. Gaps are between the last filled and the first empty level on four k-points that include Γ, after a search for lower electronic states, and HSE06's are on the r²SCAN+rVV10 structures. Optical permittivities and Born charges are by perturbation theory, on k-points that our DFT code refines. The ions' harmonic response, the stiffness and the Berry phases are by finite differences on the k-point (¼, ¼, ¼).", "definitions": "Permittivities are relative and at fixed strain, stiffnesses are at fixed field, and piezoelectric constants are the proper ones. All are those of one domain, with no part from moving walls, hopping defects or a change of phase. Axes 1, 2 and 3 are x, y and z, which lie along or near each cell's a, b and c. In the polar phase a is the long axis, and c points along the polarisation as counted from the fluorite structure. The tetragonal phase has a cell like the fluorite's, and its fourfold axis is that of its largest shift, which is usually a. d33f is along the normal of the film, with the plane across it clamped. A mean is a third of the trace. Stiffnesses are the slopes of the stress in the strained state, and C13 is that of σ3. The effective polar frequency is that at which one vibration with all the Born charges' strength would give the ions' part of the permittivity. The shifts are means along axis 3, for a field or a strain along it, and linearity is tested only there. Coordinations are Hoppe's effective ones.", "known_errors": ["Mean errors of r²SCAN+rVV10 against measurements at room temperature, with marks that were set beforehand: monoclinic and polar fluorites' static permittivity, 17% on 4 values (mark 25%); bulk yttria-stabilised zirconia's static permittivity, 21% on 4 values (mark 20%) and 44% on 1 change with doping, which misses; doped tetragonal and cubic films' static permittivity, 41% on 6 values (mark 25%), which misses; yttria-stabilised zirconia's optical permittivity, 9% on 1 value (mark 10%).", "For HfO2 and its alloys alone, the sizes were off by these amounts: static permittivity −31 to +145% (8 values).", "For ZrO2 and its alloys alone, the sizes were off by these amounts: static permittivity −11 to +27% (6 values); optical permittivity +9% (1 value).", "Laboratories differ by up to about half on these permittivities. Stiffnesses, piezoelectric constants, strained films and uncompensated vacancies weren't checked against measurements.", "Against denser k-meshes, in one or two doped cells, the semilocal permittivities, stiffnesses and e33 moved by 0.2% at most, and the shears' e by under 2%, but the one k-point splits tetragonal HfO2's two equal principal values by up to 6%.", "In 16 polar cells VASP, along our DFT code's patterns of shifts, differed on average by 2.9% in the ions' part of ε33, 3.7% in e33 and 0.6% in C33.", "In 3 doped hafnias, the standard deviation between two or three quasi-random arrangements was 0 to 2% in the monoclinic phase's mean static permittivity, 1 to 5% in the polar one's, 18 to 39% in the tetragonal one's and 7 to 43% in e33.", "In 5 doped zirconias, the standard deviation between two or three quasi-random arrangements was 0 to 1% in the monoclinic phase's mean static permittivity, 1 to 10% in the polar one's, 2 to 7% in the tetragonal one's and 3 to 32% in e33."], "doubts": ["Some of these results are doubtful; see the notes after them."], "phases": {"polar orthorhombic (Pca2₁)": {"mean_static_permittivity": {"r²SCAN+rVV10": 22.2, "r²SCAN": 22.8, "PBEsol": 23.5, "LDA": 22.1}, "static_permittivity_normal_to_the_film": {"r²SCAN+rVV10": 22.9, "r²SCAN": 23.7, "PBEsol": 24.3, "LDA": 22.8}, "static_permittivity_11_22_33": {"r²SCAN+rVV10": [19.5, 23.9, 23.2], "r²SCAN": [19.9, 24.8, 23.8], "PBEsol": [20.6, 25.8, 23.9], "LDA": [19.6, 24.2, 22.5]}, "mean_optical_permittivity": {"r²SCAN+rVV10": 4.91, "r²SCAN": 4.88, "PBEsol": 5.34, "LDA": 5.34}, "e33_C_per_m2": {"r²SCAN+rVV10": -1.68, "r²SCAN": -1.5, "PBEsol": -1.6, "LDA": -1.81}, "e31_C_per_m2": {"r²SCAN+rVV10": -1.38, "r²SCAN": -1.58, "PBEsol": -1.32, "LDA": -1.09}, "e32_C_per_m2": {"r²SCAN+rVV10": -1.67, "r²SCAN": -1.65, "PBEsol": -1.6, "LDA": -1.56}, "e15_C_per_m2": {"r²SCAN+rVV10": -0.19, "r²SCAN": -0.23, "PBEsol": -0.19, "LDA": -0.14}, "e24_C_per_m2": {"r²SCAN+rVV10": 0.7, "r²SCAN": 0.7, "PBEsol": 0.74, "LDA": 0.75}, "d33f_pm_per_V": {"r²SCAN+rVV10": -2.58, "r²SCAN": -2.79, "PBEsol": -2.5, "LDA": -2.21}, "C11_C22_C33_GPa": {"r²SCAN+rVV10": [423, 413, 393], "r²SCAN": [404, 412, 400], "PBEsol": [406, 396, 379], "LDA": [441, 415, 388]}, "C23_C13_C12_GPa": {"r²SCAN+rVV10": [136, 128, 170], "r²SCAN": [136, 121, 160], "PBEsol": [134, 128, 166], "LDA": [142, 144, 186]}, "C44_C55_C66_GPa": {"r²SCAN+rVV10": [96, 101, 140], "r²SCAN": [94, 95, 135], "PBEsol": [88, 94, 133], "LDA": [94, 103, 143]}, "gap_eV": {"r²SCAN+rVV10": 4.6, "r²SCAN": 4.59, "PBEsol": 4.04, "LDA": 4.06, "HSE06": 5.73}, "lattice_constants_A": {"r²SCAN+rVV10": [5.225, 5.023, 5.047], "r²SCAN": [5.24, 5.034, 5.062], "PBEsol": [5.217, 5.017, 5.04], "LDA": [5.173, 4.98, 4.998]}, "what_explains_them_in_r²SCAN+rVV10": {"angles_deg": [89.2, 89.3, 89.3], "volume_per_cation_site_A3": 33.11, "density_g_per_cm3": 8.369, "by_element": {"Hf": {"coordination": 6.8, "bond_A": 2.126, "bader_charge_e": 2.73, "mean_born_charge_e": 5.25, "shift_against_O_pm_per_MV_per_cm": 0.71, "shift_against_O_pm_per_percent_of_strain": -1.15}, "Zr": {"coordination": 6.8, "bond_A": 2.139, "bader_charge_e": 2.69, "mean_born_charge_e": 5.34, "shift_against_O_pm_per_MV_per_cm": 0.75, "shift_against_O_pm_per_percent_of_strain": -1.21}, "O": {"coordination": 3.4, "bond_A": 2.131, "bader_charge_e": -1.36, "mean_born_charge_e": -2.65}}, "mean_stress_in_the_plane_GPa": -4.1, "anions'_mean_polar_shift_A": 0.295, "effective_polar_frequency_per_cm": 318, "ions'_part_of_the_permittivity_33": {"linear": 18.4, "between fields of ±1 MV/cm": 18.3}, "with_the_ions_clamped": {"e33_C_per_m2": 0.65, "C33_GPa": 449}, "ions'_part_of_e33_C_per_m2": {"linear": -2.32, "between strains of ±0.5%": -2.33}}}, "tetragonal (P4₂/nmc)": {"orientation": "It has its fourfold axis at about 55° to the film's normal.", "mean_static_permittivity": {"r²SCAN+rVV10": 70.2, "r²SCAN": 118.4, "PBEsol": 73.2, "LDA": 47.4}, "static_permittivity_normal_to_the_film": {"r²SCAN+rVV10": 104.0, "r²SCAN": 200.3, "PBEsol": 106.9, "LDA": 59.5}, "static_permittivity's_principal_values": {"r²SCAN+rVV10": [17.6, 51.2, 141.8], "r²SCAN": [17.4, 58.8, 278.9], "PBEsol": [18.8, 55.0, 145.7], "LDA": [19.2, 44.7, 78.4]}, "mean_optical_permittivity": {"r²SCAN+rVV10": 4.94, "r²SCAN": 4.9, "PBEsol": 5.38, "LDA": 5.41}, "gap_eV": {"r²SCAN+rVV10": 4.8, "r²SCAN": 4.82, "PBEsol": 4.21, "LDA": 4.16, "HSE06": 5.92}, "lattice_constants_A": {"r²SCAN+rVV10": [5.19, 5.05, 5.053], "r²SCAN": [5.218, 5.063, 5.065], "PBEsol": [5.176, 5.044, 5.046], "LDA": [5.111, 5.003, 5.005]}, "share_of_Hf_and_Zr_with_eight_bonds_of_those_that_vacancies_allow": {"r²SCAN+rVV10": 1.0, "r²SCAN": 1.0, "PBEsol": 1.0, "LDA": 1.0}, "what_explains_them_in_r²SCAN+rVV10": {"angles_deg": [88.9, 89.6, 89.4], "volume_per_cation_site_A3": 33.1, "density_g_per_cm3": 8.371, "by_element": {"Hf": {"coordination": 6.6, "bond_A": 2.138, "bader_charge_e": 2.74, "mean_born_charge_e": 5.32, "shift_against_O_pm_per_MV_per_cm": 3.85}, "Zr": {"coordination": 6.7, "bond_A": 2.151, "bader_charge_e": 2.7, "mean_born_charge_e": 5.41, "shift_against_O_pm_per_MV_per_cm": 3.51}, "O": {"coordination": 3.3, "bond_A": 2.144, "bader_charge_e": -1.36, "mean_born_charge_e": -2.68}}, "mean_stress_in_the_plane_GPa": -1.9, "anions'_mean_tetragonal_shift_along_a_b_c_A": [0.26, 0.0, 0.0], "effective_polar_frequency_per_cm": 164, "ions'_part_of_the_permittivity_33": {"linear": 91.0, "between fields of ±1 MV/cm": 91.2}}}, "monoclinic (P2₁/c)": {"orientation": "It has its long axis (when stress-free) at about 55° to the film's normal, its twofold axis at about 55° to the film's normal and the normal within its acute angle.", "mean_static_permittivity": {"r²SCAN+rVV10": 22.5, "r²SCAN": 22.9, "PBEsol": 22.9, "LDA": 21.8}, "static_permittivity_normal_to_the_film": {"r²SCAN+rVV10": 20.8, "r²SCAN": 21.1, "PBEsol": 21.5, "LDA": 20.6}, "static_permittivity's_principal_values": {"r²SCAN+rVV10": [15.7, 22.0, 29.9], "r²SCAN": [15.9, 22.4, 30.4], "PBEsol": [16.5, 22.4, 29.8], "LDA": [16.1, 21.3, 28.0]}, "mean_optical_permittivity": {"r²SCAN+rVV10": 4.71, "r²SCAN": 4.69, "PBEsol": 5.11, "LDA": 5.12}, "gap_eV": {"r²SCAN+rVV10": 4.83, "r²SCAN": 4.81, "PBEsol": 4.25, "LDA": 4.25, "HSE06": 5.97}, "lattice_constants_A": {"r²SCAN+rVV10": [5.056, 5.168, 5.373], "r²SCAN": [5.07, 5.18, 5.394], "PBEsol": [5.055, 5.164, 5.369], "LDA": [5.012, 5.127, 5.316]}, "what_explains_them_in_r²SCAN+rVV10": {"angles_deg": [84.2, 87.6, 89.6], "volume_per_cation_site_A3": 34.9, "density_g_per_cm3": 7.939, "by_element": {"Hf": {"coordination": 6.4, "bond_A": 2.116, "bader_charge_e": 2.73, "mean_born_charge_e": 5.23, "shift_against_O_pm_per_MV_per_cm": 0.47}, "Zr": {"coordination": 6.3, "bond_A": 2.126, "bader_charge_e": 2.69, "mean_born_charge_e": 5.29, "shift_against_O_pm_per_MV_per_cm": 0.48}, "O": {"coordination": 3.2, "bond_A": 2.125, "bader_charge_e": -1.35, "mean_born_charge_e": -2.63}}, "mean_stress_in_the_plane_GPa": 0.1, "effective_polar_frequency_per_cm": 307, "ions'_part_of_the_permittivity_33": {"linear": 12.0, "between fields of ±1 MV/cm": 12.0}}}}, "changes": {"from": "Hf0.5Zr0.5O2, as a (111) film at 0% biaxial strain", "the polar phase's static permittivity normal to the film": {"r²SCAN+rVV10": -0.1, "r²SCAN": 0.0, "PBEsol": 0.0, "LDA": 0.0, "methods_agree_on_the_sign": "too close to tell"}, "the polar phase's e33, in C/m²": {"r²SCAN+rVV10": -0.17, "r²SCAN": -0.13, "PBEsol": -0.16, "LDA": -0.2, "methods_agree_on_the_sign": "yes"}, "the polar phase's d33 with its plane clamped, in pm/V": {"r²SCAN+rVV10": -0.4, "r²SCAN": -0.41, "PBEsol": -0.44, "LDA": -0.44, "methods_agree_on_the_sign": "yes"}, "the tetragonal phase's static permittivity normal to the film, with its fourfold axis at about 55° to the film's normal": {"r²SCAN+rVV10": 37.6, "r²SCAN": 114.6, "PBEsol": 38.4, "LDA": 11.2, "methods_agree_on_the_sign": "yes"}, "the monoclinic phase's static permittivity normal to the film, with its long axis (when stress-free) at about 55° to the film's normal, its twofold axis at about 55° to the film's normal and the normal within its acute angle": {"r²SCAN+rVV10": -0.8, "r²SCAN": -0.9, "PBEsol": -0.6, "LDA": -0.4, "methods_agree_on_the_sign": "yes", "note": "In at least one method the other case's monoclinic cell is far from its pure phase."}}, "r²SCAN+rVV10_structure_of_the_polar_phase": {"cell_A": [[10.45, 0.066, 0.069], [0.054, 10.045, 0.069], [0.054, 0.066, 10.094]], "fractional_positions": {"Hf": "0.9843 0.9916 0.9997; 0.9843 0.9911 0.4999; 0.0168 0.7594 0.2512; 0.9841 0.4915 0.4992; 0.0160 0.2588 0.7502; 0.7335 0.7585 0.5000; 0.7337 0.2594 0.5003; 0.5163 0.7583 0.7502; 0.5160 0.7584 0.2504; 0.4839 0.4917 0.9996; 0.4841 0.4920 0.4997; 0.5162 0.2594 0.7505; 0.2659 0.9895 0.2495; 0.2339 0.7598 0.0005; 0.2339 0.7592 0.4997; 0.2336 0.2587 0.9993", "Zr": "0.0160 0.7585 0.7505; 0.9857 0.4921 0.0003; 0.0164 0.2575 0.2507; 0.7655 0.9912 0.7494; 0.7659 0.9900 0.2506; 0.7338 0.7588 0.0004; 0.7652 0.4905 0.7493; 0.7655 0.4909 0.2504; 0.7345 0.2594 0.0003; 0.4843 0.9920 0.9998; 0.4849 0.9914 0.5002; 0.5155 0.2587 0.2510; 0.2653 0.9905 0.7500; 0.2658 0.4910 0.7496; 0.2655 0.4914 0.2495; 0.2336 0.2585 0.5003", "O": "0.8684 0.8556 0.8754; 0.8824 0.8536 0.6236; 0.8690 0.8529 0.3757; 0.8841 0.8537 0.1250; 0.9347 0.5877 0.8161; 0.8163 0.5881 0.5658; 0.9358 0.5879 0.3162; 0.8154 0.5878 0.0666; 0.8688 0.3540 0.8740; 0.8827 0.3529 0.6238; 0.8679 0.3543 0.3759; 0.8829 0.3539 0.1245; 0.9350 0.0884 0.8171; 0.8156 0.0880 0.5656; 0.9355 0.0863 0.3173; 0.8158 0.0873 0.0672; 0.6167 0.8942 0.8737; 0.6329 0.8931 0.6246; 0.6176 0.8931 0.3745; 0.6322 0.8941 0.1253; 0.6849 0.6618 0.8172; 0.5660 0.6596 0.5681; 0.6853 0.6622 0.3183; 0.5645 0.6600 0.0688; 0.6166 0.3950 0.8744; 0.6323 0.3942 0.6244; 0.6176 0.3948 0.3755; 0.6320 0.3957 0.1245; 0.6844 0.1621 0.8168; 0.5653 0.1611 0.5681; 0.6858 0.1614 0.3191; 0.5655 0.1607 0.0675; 0.3682 0.8530 0.8749; 0.3825 0.8519 0.6243; 0.3679 0.8533 0.3744; 0.3817 0.8528 0.1249; 0.4354 0.5876 0.8167; 0.3160 0.5883 0.5661; 0.4357 0.5879 0.3170; 0.3158 0.5887 0.0659; 0.3685 0.3537 0.8750; 0.3835 0.3539 0.6244; 0.3682 0.3553 0.3751; 0.3826 0.3538 0.1233; 0.4345 0.0881 0.8153; 0.3151 0.0871 0.5664; 0.4344 0.0863 0.3150; 0.3145 0.0881 0.0675; 0.1176 0.8949 0.8755; 0.1326 0.8944 0.6239; 0.1180 0.8954 0.3745; 0.1328 0.8956 0.1252; 0.1854 0.6613 0.8199; 0.0665 0.6598 0.5665; 0.1857 0.6628 0.3179; 0.0659 0.6616 0.0692; 0.1176 0.3936 0.8739; 0.1314 0.3949 0.6244; 0.1171 0.3951 0.3742; 0.1340 0.3937 0.1240; 0.1853 0.1622 0.8173; 0.0645 0.1596 0.5685; 0.1858 0.1604 0.3172; 0.0652 0.1606 0.0656"}}, "notes_on_the_results": {"doubts": ["The methods disagree widely on the tetragonal phase's mean static permittivity: from 47.4 to 118.4.", "In every method the monoclinic cell lies 29 to 34% of the way from the pure phase to the tetragonal phase, so its permittivity can be far from an undistorted one's."]}, "run_times": ["one phase's search with PET-MAD, and its r²SCAN+rVV10 relaxations in our DFT code, 3 runs (96 atoms): 60 to 85 s each on 4 vCPUs (AMD EPYC).", "one phase's r²SCAN+rVV10 relaxations in our DFT code as a clamped film, with starts and steps from PET-MAD, 3 runs (96 atoms): 77 to 269 s each on 4 vCPUs (AMD EPYC).", "r²SCAN+rVV10 relaxations and responses to fields and strains, for 3 phases, in our DFT code (96 atoms): 4,216 s on 8 vCPUs (AMD EPYC).", "the phases relaxed again in r²SCAN, in our DFT code, with steps from PET-MAD (96 atoms): 250 s on 4 vCPUs (AMD EPYC).", "r²SCAN relaxations and responses to fields and strains, for 3 phases, in our DFT code (96 atoms): 2,154 s on 8 vCPUs (AMD EPYC).", "the phases relaxed again in PBEsol, in our DFT code, with steps from PET-MAD (96 atoms): 178 s on 4 vCPUs (AMD EPYC).", "PBEsol relaxations and responses to fields and strains, for 3 phases, in our DFT code (96 atoms): 1,608 s on 8 vCPUs (AMD EPYC).", "the phases relaxed again in LDA, in our DFT code, with steps from PET-MAD (96 atoms): 202 s on 4 vCPUs (AMD EPYC).", "LDA relaxations and responses to fields and strains, for 3 phases, in our DFT code (96 atoms): 1,784 s on 8 vCPUs (AMD EPYC).", "HSE06 single points in our DFT code, with a search for lower electronic states (96 atoms): 31 s on one H200."]}